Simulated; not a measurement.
{"material": "amorphous SiO₂/largely crystalline HfO₂ with an oxide layer of 75% Ta and 25% Pr", "family": "dipole layers between amorphous silica and largely crystalline hafnia", "design": {"dopant": "Pr", "codopant": "Ta", "share": 75}, "added_cations_1e14_per_cm2": {"Pr": 1.81, "Ta": 5.44}, "method": "Learned potentials made this structure. NEP89 quenched the two films, and PET-MAD relaxed them, and then, with every mass set to 25 u, melted the middle of the stack at 5000 K, held it at 3200 K for 4.5 ps, cooled it to 1400 K in 9 ps and then to 100 K, and relaxed it. r²SCAN in our DFT code at 500 eV (PAW, Γ point, dipole correction) then relaxed it for up to 12 steps, towards 0.12 eV/Å. Atoms tagged 0 stayed where the potentials put them, and those tagged 2 moved as one body. The undoped stacks' and crystalline oxides' values were calculated beforehand in our DFT code, with the same PAW files. A threshold shift is the vacuum step of a blank, which is the same stack with a layer of HfO₂, less this stack's. The learned potential is poor for open 4f shells, so it melted La in place of Pr, and only the DFT relaxation tells the two apart. There Pr is trivalent, with its 4f electrons held in the core, so their levels are left out of the gap.", "check_against_measurements": "This method missed its check: for six elements, differences between mean shifts were 0.32 V off, where 0.25 was allowed and predicting no change gives 0.44. That supports a large change's direction, and not its size. The other quantities are unchecked. No measured shift was compared for Pr.", "limits": "There is no silicon channel, gate metal or fixed charge, and the layer was put at the interface by hand. The potentials have no explicit long-range electrostatics. PET-MAD's energies favour large dipoles more than r²SCAN's do, so it probably exaggerates differences between layers. The slab's free faces can set its gap. The melt's height is fixed by an assumed volume for each oxide, which the added thickness mostly repeats.", "note": "This is one small glass. Its step scatters from glass to glass by 0.6 to 1.2 V, depending on the layer, so only the mean of many is a prediction. A state's shares are as our DFT code divides it among the atoms, and another division would give other shares.", "caution": "Some of these results are doubtful; see the notes after them.", "zero_of_the_shifts": "The blank only adds HfO₂ to HfO₂, which should shift nothing, yet its vacuum step lies 0.26 ± 0.05 V from that of the stack with no layer, for an unknown cause. So the zero of these shifts is unsure by about that much, and those from the blank were mostly more negative than the measured ones. This layer's mean shift is negative from the blank and positive from the stack with no layer, so the calculation doesn't show which way it moves a threshold.", "threshold_shift_of_all_cells_V": {"mean": -0.26, "standard_error": 0.074, "cells": 127, "mean_from_the_stack_with_no_layer": 0.009}, "r2SCAN": {"vacuum_step_hafnia_less_silica_eV": -2.107, "slab_gap_eV": 3.68, "highest_filled_state_shares": {"O": 0.95, "Si": 0.0, "Hf": 0.03, "Ta": 0.01, "Pr": 0.0}, "lowest_empty_state_shares": {"O": 0.4, "Si": 0.0, "Hf": 0.6, "Ta": 0.0, "Pr": 0.0}, "threshold_shift_V": 0.481, "largest_force_left_eV_per_angstrom": 0.079, "dopants": {"Pr": {"effective_coordination_number": 5.35, "oxygen_bond_angstrom": 2.437, "share_of_its_oxygens_on_Si": 0.45, "share_of_its_oxygens_on_Hf": 0.27}, "Ta": {"effective_coordination_number": 5.16, "oxygen_bond_angstrom": 1.942, "share_of_its_oxygens_on_Si": 0.35, "share_of_its_oxygens_on_Hf": 0.42}}, "Si_O_Si_bridges": 42, "oxygens_on_one_Si": 12, "O_O_bonds": 0}, "structure_from_the_learned_potentials": {"cell_angstrom": [10.5, 10.5, 30.0], "elements": "O Si O O O O O O O O O O O Si Si Si O O Si Si O O O O Si Si O Si Si O Si O Si O O O O Si O Si Si O O O Si O O O O O Si O O O O O O O Si O Si O Si O O Si Si Si Si O O O O Hf O O O Hf O O O Hf O O Hf O O Hf Hf O O Hf O O O O Hf O O O O Hf Hf O Hf O Hf Hf O Hf O O O Hf O O Hf O O Hf O O O Hf Hf O Hf O O O O Hf Hf O O Hf O O O O O Hf O O O O O Ta O O Ta Ta O O Ta Pr Pr Ta Ta O O O O O O O O O O O", "tags": "10011000111011110011001000001110011011000111110101101001111000011100110012112122211122112221111112212122222121121222112122112111221221122111222111111111111111111111111111", "positions_angstrom": [[10.338, 7.582, 12.45], [8.002, 7.991, 6.248], [7.133, 3.147, 7.619], [8.151, 6.37, 9.659], [2.642, 3.622, 11.398], [8.863, 3.274, 5.711], [6.727, 7.056, 5.861], [1.797, 2.548, 8.698], [2.214, 6.556, 14.665], [1.526, 2.123, 13.227], [10.045, 3.99, 16.255], [3.029, 1.208, 6.784], [10.251, 5.478, 10.912], [4.653, 9.834, 12.732], [1.728, 2.326, 11.645], [3.288, 5.083, 11.531], [7.755, 9.486, 5.586], [6.931, 1.698, 5.362], [7.416, 2.684, 11.39], [1.544, 10.249, 10.498], [6.109, 5.636, 7.994], [7.339, 0.576, 7.722], [0.324, 2.415, 10.789], [2.779, 5.827, 8.6], [5.842, 5.8, 6.407], [6.678, 1.872, 8.489], [9.803, 2.257, 8.167], [6.895, 0.259, 6.164], [4.026, 9.01, 9.77], [2.087, 6.188, 11.629], [0.549, 6.107, 12.156], [10.271, 7.116, 8.379], [10.006, 3.238, 6.848], [0.527, 9.938, 11.713], [6.882, 1.88, 10.081], [5.298, 10.439, 6.166], [7.976, 5.927, 12.226], [7.684, 0.256, 13.358], [10.113, 4.796, 7.294], [2.876, 5.554, 7.0], [8.895, 7.682, 9.037], [8.344, 3.802, 10.689], [8.013, 1.531, 12.392], [4.666, 9.729, 11.081], [6.981, 4.082, 16.846], [8.653, 9.466, 12.817], [8.03, 8.326, 7.833], [4.476, 5.155, 10.39], [1.516, 6.285, 6.415], [2.27, 0.786, 19.476], [9.782, 8.943, 11.749], [4.183, 9.732, 8.332], [4.409, 5.126, 15.491], [0.881, 2.665, 6.199], [4.234, 6.1, 6.276], [9.171, 8.707, 10.272], [4.218, 8.371, 13.283], [2.423, 8.966, 10.087], [4.57, 6.022, 9.034], [3.01, 3.944, 6.806], [10.464, 6.344, 6.955], [6.355, 4.455, 5.592], [4.367, 0.51, 7.369], [7.9, 0.44, 14.935], [0.624, 0.272, 9.26], [8.624, 5.386, 10.871], [2.219, 2.569, 7.118], [7.271, 3.165, 6.006], [0.43, 1.889, 9.249], [4.704, 7.563, 9.487], [9.401, 7.14, 5.949], [5.075, 1.674, 8.272], [7.715, 7.188, 21.012], [9.286, 10.074, 24.21], [3.997, 7.329, 21.077], [7.854, 9.959, 20.42], [5.785, 8.611, 22.817], [9.276, 1.126, 20.462], [2.286, 0.834, 22.63], [2.286, 3.359, 22.818], [7.536, 0.868, 24.586], [8.878, 5.303, 20.598], [0.065, 9.983, 20.554], [0.58, 7.409, 20.973], [7.535, 7.492, 23.106], [4.034, 6.118, 24.578], [9.346, 1.145, 18.404], [4.172, 8.158, 18.045], [2.286, 10.076, 24.211], [4.037, 8.926, 24.638], [9.284, 0.828, 22.627], [5.708, 6.421, 20.431], [4.232, 9.898, 20.75], [1.196, 2.637, 18.135], [3.604, 3.023, 18.685], [4.41, 4.851, 20.477], [3.089, 1.138, 17.584], [4.036, 0.868, 24.581], [2.286, 8.609, 22.819], [4.318, 10.117, 17.594], [5.786, 6.085, 22.625], [2.224, 2.81, 20.205], [4.036, 2.243, 23.111], [9.286, 3.354, 22.822], [5.786, 4.827, 24.207], [7.533, 3.678, 24.636], [4.034, 7.494, 23.108], [3.461, 4.397, 17.054], [7.535, 8.926, 24.633], [5.477, 3.293, 19.729], [7.011, 4.76, 20.247], [0.537, 3.675, 24.636], [7.541, 8.199, 16.236], [5.787, 10.077, 24.21], [9.287, 8.605, 22.818], [0.533, 6.116, 24.586], [9.32, 8.437, 20.177], [1.486, 4.644, 20.193], [9.289, 6.078, 22.626], [2.255, 9.723, 20.64], [2.28, 6.082, 22.628], [4.036, 3.677, 24.636], [2.406, 8.344, 19.202], [2.444, 6.338, 20.181], [0.535, 7.489, 23.112], [4.143, 2.253, 21.018], [5.971, 0.287, 20.636], [9.887, 6.755, 15.891], [0.536, 8.925, 24.638], [7.535, 6.119, 24.578], [2.094, 3.718, 15.259], [2.285, 4.826, 24.21], [7.534, 2.241, 23.112], [5.638, 4.118, 17.783], [3.65, 6.161, 18.484], [0.536, 2.24, 23.11], [5.786, 3.36, 22.816], [2.078, 0.762, 15.898], [7.449, 2.021, 21.011], [0.448, 2.153, 21.034], [5.788, 0.834, 22.629], [9.286, 4.826, 24.21], [0.534, 0.866, 24.582], [1.715, 5.476, 17.077], [6.784, 3.921, 15.242], [3.716, 0.407, 13.527], [4.077, 5.364, 12.909], [5.571, 4.327, 13.837], [2.455, 0.993, 11.012], [7.711, 5.512, 17.144], [4.05, 6.91, 14.512], [2.897, 1.853, 14.566], [9.07, 8.832, 18.225], [9.316, 6.517, 19.129], [0.905, 5.173, 15.412], [7.44, 0.166, 17.144], [8.12, 7.156, 14.0], [9.873, 2.955, 17.836], [8.684, 7.158, 17.245], [7.858, 2.785, 17.273], [0.223, 5.309, 13.528], [4.31, 7.794, 16.11], [3.944, 2.408, 16.288], [9.422, 3.738, 19.456], [5.886, 7.805, 18.967], [4.371, 2.917, 13.87], [5.918, 1.347, 18.992], [6.201, 10.152, 13.103], [6.384, 3.536, 12.311], [5.99, 6.328, 14.079]]}, "structure_after_r2SCAN": {"cell_angstrom": [10.5, 10.5, 30.0], "elements": "O Si O O O O O O O O O O O Si Si Si O O Si Si O O O O Si Si O Si Si O Si O Si O O O O Si O Si Si O O O Si O O O O O Si O O O O O O O Si O Si O Si O O Si Si Si Si O O O O Hf O O O Hf O O O Hf O O Hf O O Hf Hf O O Hf O O O O Hf O O O O Hf Hf O Hf O Hf Hf O Hf O O O Hf O O Hf O O Hf O O O Hf Hf O Hf O O O O Hf Hf O O Hf O O O O O Hf O O O O O Ta O O Ta Ta O O Ta Pr Pr Ta Ta O O O O O O O O O O O", "tags": "10011000111011110011001000001110011011000111110101101001111000011100110012112122211122112221111112212122222121121222112122112111221221122111222111111111111111111111111111", "positions_angstrom": [[10.513, 7.49, 12.324], [8.002, 7.991, 6.248], [7.133, 3.147, 7.619], [8.24, 6.315, 9.652], [2.767, 3.528, 11.409], [8.863, 3.274, 5.711], [6.727, 7.056, 5.861], [1.797, 2.548, 8.698], [2.598, 6.372, 14.62], [1.68, 1.95, 13.172], [10.453, 3.816, 16.201], [3.029, 1.208, 6.784], [10.436, 5.373, 10.827], [4.88, 9.697, 12.666], [1.844, 2.228, 11.597], [3.471, 4.963, 11.526], [7.755, 9.486, 5.586], [6.931, 1.698, 5.362], [7.656, 2.548, 11.309], [1.605, 10.202, 10.425], [6.109, 5.636, 7.994], [7.339, 0.576, 7.722], [0.41, 2.335, 10.797], [2.779, 5.827, 8.6], [5.842, 5.8, 6.407], [6.678, 1.872, 8.489], [9.803, 2.257, 8.167], [6.895, 0.259, 6.164], [4.064, 8.946, 9.732], [2.293, 6.089, 11.632], [0.733, 6.005, 12.072], [10.271, 7.116, 8.379], [10.006, 3.238, 6.848], [0.602, 9.902, 11.661], [6.952, 1.804, 10.059], [5.298, 10.439, 6.166], [8.181, 5.734, 12.166], [7.9, 0.153, 13.274], [10.113, 4.796, 7.294], [2.876, 5.554, 7.0], [8.895, 7.682, 9.037], [8.531, 3.683, 10.556], [8.311, 1.366, 12.248], [4.775, 9.589, 11.038], [7.428, 3.766, 16.688], [8.79, 9.272, 12.829], [8.03, 8.326, 7.833], [4.57, 5.054, 10.313], [1.516, 6.285, 6.415], [2.763, 0.466, 19.393], [9.9, 8.864, 11.699], [4.183, 9.732, 8.332], [4.721, 4.855, 15.446], [0.881, 2.665, 6.199], [4.234, 6.1, 6.276], [9.193, 8.702, 10.259], [4.615, 8.221, 13.3], [2.464, 8.895, 10.055], [4.599, 5.974, 8.997], [3.01, 3.944, 6.806], [10.464, 6.344, 6.955], [6.355, 4.455, 5.592], [4.367, 0.51, 7.369], [8.159, 0.362, 14.831], [0.665, 0.241, 9.206], [8.8, 5.27, 10.782], [2.219, 2.569, 7.118], [7.271, 3.165, 6.006], [0.444, 1.859, 9.234], [4.736, 7.511, 9.43], [9.401, 7.14, 5.949], [5.075, 1.674, 8.272], [8.262, 6.76, 20.906], [9.864, 9.59, 24.093], [4.569, 6.845, 20.966], [8.412, 9.546, 20.37], [6.364, 8.126, 22.7], [9.863, 0.713, 20.335], [2.864, 0.349, 22.513], [2.864, 2.875, 22.701], [8.114, 0.384, 24.469], [9.472, 4.956, 20.438], [0.63, 9.535, 20.443], [1.004, 6.835, 20.86], [8.113, 7.008, 22.99], [4.612, 5.634, 24.461], [9.874, 0.827, 18.3], [4.647, 7.828, 18.047], [2.864, 9.592, 24.094], [4.615, 8.442, 24.521], [9.862, 0.344, 22.51], [6.267, 5.951, 20.294], [4.812, 9.429, 20.557], [1.716, 2.302, 17.884], [4.116, 2.613, 18.59], [5.031, 4.34, 20.368], [3.39, 0.827, 17.414], [4.614, 0.384, 24.464], [2.864, 8.125, 22.702], [4.579, 9.763, 17.552], [6.364, 5.601, 22.508], [2.871, 2.427, 20.179], [4.614, 1.759, 22.994], [9.864, 2.87, 22.705], [6.364, 4.343, 24.09], [8.111, 3.194, 24.52], [4.612, 7.01, 22.991], [3.82, 4.093, 17.004], [8.113, 8.442, 24.516], [6.079, 2.861, 19.527], [7.618, 4.338, 20.049], [1.115, 3.191, 24.52], [7.938, 8.017, 16.127], [6.365, 9.593, 24.093], [9.865, 8.121, 22.702], [1.111, 5.632, 24.47], [9.833, 8.045, 20.057], [2.078, 4.217, 20.063], [9.867, 5.594, 22.509], [2.821, 9.43, 20.548], [2.858, 5.598, 22.511], [4.614, 3.193, 24.519], [2.87, 7.949, 19.214], [2.923, 5.965, 20.111], [1.113, 7.004, 22.995], [4.788, 1.748, 20.898], [6.534, -0.131, 20.502], [10.269, 6.562, 15.832], [1.114, 8.441, 24.521], [8.113, 5.635, 24.461], [2.387, 3.535, 15.113], [2.863, 4.342, 24.093], [8.113, 1.757, 22.995], [6.103, 3.73, 17.647], [4.144, 5.78, 18.438], [1.114, 1.756, 22.994], [6.364, 2.876, 22.699], [2.321, 0.51, 15.756], [8.03, 1.594, 20.885], [1.034, 1.73, 20.93], [6.366, 0.35, 22.512], [9.864, 4.341, 24.093], [1.112, 0.382, 24.465], [2.123, 5.255, 17.026], [7.119, 3.573, 15.113], [3.858, 0.204, 13.409], [4.368, 5.202, 12.854], [5.832, 4.094, 13.797], [2.56, 0.923, 10.905], [8.068, 5.248, 16.936], [4.456, 6.715, 14.47], [3.106, 1.656, 14.443], [9.498, 8.538, 18.142], [9.771, 6.181, 18.94], [1.305, 5.042, 15.344], [7.999, -0.101, 17.035], [8.54, 6.911, 13.951], [10.387, 2.661, 17.678], [9.022, 6.902, 17.148], [8.362, 2.517, 17.165], [0.42, 5.286, 13.496], [4.73, 7.497, 16.113], [4.212, 2.129, 16.151], [10.045, 3.4, 19.339], [6.421, 7.392, 18.862], [4.61, 2.701, 13.756], [6.538, 0.88, 18.817], [6.385, 10.183, 12.983], [6.654, 3.367, 12.267], [6.335, 6.088, 14.09]]}, "notes_on_the_results": {"known_limit": "Where our DFT code holds a lanthanide's 4f shell in the core, it uses pslibrary's PAW files with an added f projector. That projector was set by agreement with VASP, so a repeat in VASP isn't wholly independent. "}, "run_times": ["melt and quench of 2 cells with the learned potential PET-MAD, 64 runs (170 atoms): 3,091 to 5,997 s each on 4 vCPUs (AMD EPYC, Intel Xeon).", "r²SCAN relaxation in our DFT code, 128 runs (170 atoms): 136 to 836 s each on 16 vCPUs (AMD EPYC, Intel Xeon).", "HSE06 single point in our DFT code, 4 runs (170 atoms): 491 to 578 s each on 16 vCPUs (AMD EPYC)."]}